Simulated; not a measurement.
{"material": "amorphous SiO₂/largely crystalline HfO₂ with an oxide layer of Eu, at 3.6×10¹⁴ cations/cm²", "family": "thinner and thicker dipole layers between amorphous silica and largely crystalline hafnia", "design": {"dopant": "Eu", "codopant": null, "share": 50, "cations": 4}, "added_cations_1e14_per_cm2": {"Eu": 3.63}, "method": "Learned potentials made this structure. NEP89 quenched the two films, and PET-MAD relaxed them, and then, with every mass set to 25 u, melted the middle of the stack at 5000 K, held it at 3200 K for 4.5 ps, cooled it to 1400 K in 9 ps and then to 100 K, and relaxed it. r²SCAN in VASP at 420 eV (PAW, Γ point, dipole correction) then relaxed it for up to 12 steps, towards 0.12 eV/Å. Atoms tagged 0 stayed where the potentials put them, and those tagged 2 moved as one body. A threshold shift is the vacuum step of a blank, which is the same stack with a layer of HfO₂, less this stack's. The learned potential is poor for open 4f shells, so it melted Y in place of Eu, and only the DFT relaxation tells the two apart. There Eu is trivalent, with its 4f electrons held in the core, so their levels are left out of the gap. Our DFT code has no PAW file of Eu, Gd or Yb with 4f in the core, so VASP calculated these cells. The undoped ones are our DFT code's. The blank's layer has as many cations as this one. What HSE06 adds to the blank is taken from a blank with eight. No cell was tested for whether bonds still join the silica to the hafnia.", "check_against_measurements": "At this dose the method failed its check. With La, Al and Y, mean shifts from the blank were 0.165 V off, where predicting no shift gives 0.166, though the three came out in the measured order. From the stack with no layer, which wasn't the check's zero, they were 0.05 V off. The measured values were interpolated or scaled from other doses, and the other elements and quantities are unchecked at this one. No measured shift was compared for Eu.", "limits": "There is no silicon channel, gate metal or fixed charge, and the layer was put at the interface by hand. The potentials have no explicit long-range electrostatics. PET-MAD's energies favour large dipoles more than r²SCAN's do, so it probably exaggerates differences between layers. The slab's free faces can set its gap. The melt's height is fixed by an assumed volume for each oxide, which the added thickness mostly repeats.", "note": "This is one small glass. Its step scatters from glass to glass by 0.6 to 1.2 V, depending on the layer, so only the mean of many is a prediction. A state's shares are of its weight inside VASP's PAW spheres, and another division would give other shares.", "zero_of_the_shifts": "The blank only adds HfO₂ to HfO₂, which should shift nothing, yet its vacuum step lies 0.21 ± 0.05 V from that of the stack with no layer, for an unknown cause. So the zero of these shifts is unsure by about that much, and those from the blank were mostly more negative than the measured ones.", "threshold_shift_of_all_cells_V": {"mean": -0.26, "standard_error": 0.078, "cells": 127, "mean_from_the_stack_with_no_layer": -0.049}, "r2SCAN": {"vacuum_step_hafnia_less_silica_eV": 0.327, "slab_gap_eV": 3.403, "highest_filled_state_shares": {"Si": 0.0, "O": 0.9, "Hf": 0.1, "Eu": 0.0}, "lowest_empty_state_shares": {"Si": 0.04, "O": 0.26, "Hf": 0.66, "Eu": 0.04}, "threshold_shift_V": -2.496, "largest_force_left_eV_per_angstrom": 0.107, "dopants": {"Eu": {"effective_coordination_number": 5.32, "oxygen_bond_angstrom": 2.323, "share_of_its_oxygens_on_Si": 0.65, "share_of_its_oxygens_on_Hf": 0.57}}, "Si_O_Si_bridges": 40, "oxygens_on_one_Si": 15, "O_O_bonds": 0}, "structure_from_the_learned_potentials": {"cell_angstrom": [10.5, 10.5, 28.0], "elements": "Si Si O O Si O Si O Si Si O O O O O O Si O O Si O O Si O O O O O Si O O O O Si O O Si Si O O Si O Si Si O O Si Si O O O O O O Si O O O O O O O Si O O Si O Si Si O O Si O O O O O O Hf O Hf O O O Hf O O O O O O O Hf O O Hf O O O Hf O Hf Hf Hf Hf O Hf O Hf Hf O Hf O O O O O Hf O O Hf Hf O O Hf Hf O O O O O O O O O Hf Hf O O O Hf O Hf Hf O Eu Eu O O O O Eu Eu O", "tags": "0101000011100001110111100100111111100110000111000101011000111001111011102221111221112111112212221111212212212112212121122121211112111222112111121111111111", "positions_angstrom": [[4.026, 0.804, 6.085], [9.694, 5.536, 11.141], [7.85, 9.579, 5.239], [9.151, 4.63, 12.3], [6.425, 9.243, 5.997], [7.815, 1.216, 8.453], [9.622, 6.257, 5.914], [5.628, 2.714, 8.733], [4.215, 9.336, 9.673], [2.472, 2.675, 10.603], [3.43, 5.828, 11.493], [0.784, 2.546, 5.394], [5.471, 4.987, 5.446], [0.204, 5.222, 5.214], [9.85, 6.064, 7.533], [4.735, 7.959, 8.793], [6.346, 1.41, 9.412], [2.636, 9.824, 9.403], [6.724, 6.075, 7.506], [5.904, 6.766, 8.884], [10.01, 4.818, 9.694], [3.822, 3.468, 10.204], [2.026, 5.474, 10.862], [9.876, 7.841, 5.568], [8.093, 5.905, 5.405], [5.345, 0.077, 9.538], [2.8, 4.302, 5.334], [1.184, 4.244, 7.407], [7.962, 8.172, 10.831], [8.339, 1.707, 12.955], [1.745, 5.903, 9.291], [1.943, 1.928, 9.271], [2.853, 6.847, 15.921], [4.729, 3.991, 8.996], [5.42, 5.338, 9.605], [3.598, 0.368, 7.619], [8.024, 10.09, 8.363], [3.489, 8.739, 12.737], [6.677, 7.288, 10.24], [4.524, 2.376, 5.929], [1.084, 0.961, 5.698], [5.212, 10.276, 5.613], [9.383, 9.387, 5.809], [0.842, 7.04, 13.254], [0.744, 6.162, 11.715], [0.754, 10.183, 11.929], [1.238, 4.073, 5.795], [2.177, 0.593, 8.408], [4.113, 4.438, 7.586], [6.67, 1.747, 10.944], [6.049, 7.687, 5.598], [4.119, 8.865, 11.237], [2.629, 0.649, 5.217], [8.276, 9.35, 9.75], [6.826, 2.072, 12.527], [6.734, 9.429, 7.599], [9.28, 9.691, 7.414], [1.032, 0.646, 7.285], [5.826, 1.457, 13.678], [1.563, 3.911, 11.087], [4.687, 8.082, 13.646], [10.432, 10.447, 5.116], [4.257, 4.004, 6.029], [9.055, 6.976, 10.796], [7.757, 8.883, 12.217], [1.727, 0.68, 12.689], [2.233, 7.78, 12.935], [0.467, 5.274, 8.427], [2.844, 2.52, 16.453], [0.91, 5.859, 14.349], [3.045, 10.234, 13.338], [6.55, 6.152, 5.912], [5.517, 9.869, 22.072], [7.983, 8.449, 20.729], [2.968, 9.992, 22.185], [2.036, 6.304, 18.35], [7.575, 4.166, 15.23], [0.284, 1.141, 20.276], [10.102, 2.709, 17.496], [10.49, 10.02, 22.228], [9.819, 1.446, 21.875], [5.401, 9.022, 16.198], [0.071, 8.07, 19.992], [3.764, 2.514, 15.084], [9.586, 4.783, 21.742], [1.102, 3.126, 18.678], [10.116, 7.972, 13.439], [6.286, 3.649, 12.748], [8.256, 3.35, 18.046], [0.223, 5.1, 20.162], [3.079, 6.65, 22.113], [8.007, 4.598, 20.558], [5.484, 2.003, 18.164], [0.583, 3.109, 22.022], [8.452, 6.475, 22.203], [6.739, 10.054, 20.502], [9.01, 1.971, 15.772], [9.595, 9.99, 15.421], [5.291, 5.366, 19.984], [1.096, 5.661, 16.331], [5.547, 1.393, 20.266], [2.656, 8.171, 17.615], [4.222, 8.332, 21.624], [1.912, 3.105, 20.496], [6.301, 8.23, 17.834], [2.735, 8.359, 20.209], [1.624, 10.055, 20.579], [6.62, 0.004, 18.403], [4.274, 1.146, 21.876], [8.173, 0.41, 16.603], [7.578, 6.674, 18.712], [9.644, 8.124, 21.78], [0.392, 6.535, 22.084], [5.539, 8.413, 19.849], [2.812, 4.897, 20.268], [9.748, 0.658, 17.819], [5.8, 1.836, 22.884], [3.924, 4.995, 18.376], [9.575, 5.886, 17.144], [8.67, 3.055, 22.584], [6.948, 6.424, 20.686], [7.607, 4.97, 17.039], [8.058, 0.965, 21.154], [4.133, 3.178, 19.051], [4.342, 5.033, 21.778], [4.783, 7.033, 15.417], [5.023, 5.299, 14.358], [0.168, 3.938, 15.967], [0.608, 7.978, 16.974], [3.498, 3.11, 21.947], [1.642, 9.802, 18.476], [5.61, 4.07, 17.152], [2.735, 4.135, 16.819], [5.571, 6.862, 22.06], [2.752, 1.241, 20.355], [1.706, 6.559, 20.515], [5.76, 3.338, 14.87], [2.624, 9.574, 16.081], [6.03, 4.388, 22.564], [4.506, 7.08, 17.786], [0.771, 10.26, 16.612], [6.295, 1.557, 16.251], [9.517, 7.556, 18.205], [6.859, 2.902, 21.644], [8.266, 8.826, 17.413], [4.46, 0.265, 15.208], [9.456, 10.0, 13.148], [0.787, 1.542, 13.676], [3.825, 1.408, 17.258], [6.572, 6.687, 16.339], [2.7, 1.634, 11.771], [9.69, 3.186, 14.042], [5.395, 5.632, 12.209], [1.443, 1.68, 16.419]]}, "structure_after_r2SCAN": {"cell_angstrom": [10.5, 10.5, 28.0], "elements": "Si Si O O Si O Si O Si Si O O O O O O Si O O Si O O Si O O O O O Si O O O O Si O O Si Si O O Si O Si Si O O Si Si O O O O O O Si O O O O O O O Si O O Si O Si Si O O Si O O O O O O Hf O Hf O O O Hf O O O O O O O Hf O O Hf O O O Hf O Hf Hf Hf Hf O Hf O Hf Hf O Hf O O O O O Hf O O Hf Hf O O Hf Hf O O O O O O O O O Hf Hf O O O Hf O Hf Hf O Eu Eu O O O O Eu Eu O", "tags": "0101000011100001110111100100111111100110000111000101011000111001111011102221111221112111112212221111212212212112212121122121211112111222112111121111111111", "positions_angstrom": [[4.026, 0.804, 6.085], [9.71, 5.635, 11.083], [7.85, 9.579, 5.239], [9.129, 4.801, 12.264], [6.425, 9.243, 5.997], [7.815, 1.216, 8.453], [9.622, 6.257, 5.914], [5.628, 2.714, 8.733], [4.239, 9.347, 9.587], [2.48, 2.717, 10.587], [3.448, 5.895, 11.434], [0.784, 2.546, 5.394], [5.471, 4.987, 5.446], [0.204, 5.222, 5.214], [9.85, 6.064, 7.533], [4.745, 7.975, 8.69], [6.365, 1.425, 9.399], [2.64, 9.81, 9.375], [6.724, 6.075, 7.506], [5.902, 6.782, 8.846], [10.019, 4.822, 9.685], [3.807, 3.52, 10.168], [2.05, 5.52, 10.822], [9.876, 7.841, 5.568], [8.093, 5.905, 5.405], [5.361, 0.095, 9.507], [2.8, 4.302, 5.334], [1.184, 4.244, 7.407], [7.964, 8.196, 10.799], [8.479, 1.9, 12.832], [1.75, 5.928, 9.247], [1.954, 1.93, 9.27], [2.964, 7.088, 15.76], [4.752, 4.011, 8.994], [5.427, 5.371, 9.579], [3.598, 0.368, 7.619], [8.024, 10.09, 8.363], [3.573, 8.753, 12.621], [6.69, 7.329, 10.173], [4.524, 2.376, 5.929], [1.084, 0.961, 5.698], [5.212, 10.276, 5.613], [9.383, 9.387, 5.809], [0.889, 7.127, 13.162], [0.762, 6.235, 11.642], [0.834, 10.272, 11.79], [1.238, 4.073, 5.795], [2.177, 0.593, 8.408], [4.113, 4.438, 7.586], [6.725, 1.788, 10.906], [6.049, 7.687, 5.598], [4.193, 8.826, 11.123], [2.629, 0.649, 5.217], [8.279, 9.423, 9.778], [6.952, 2.252, 12.441], [6.734, 9.429, 7.599], [9.28, 9.691, 7.414], [1.032, 0.646, 7.285], [5.983, 1.622, 13.595], [1.57, 3.958, 11.074], [4.778, 8.033, 13.459], [10.432, 10.447, 5.116], [4.257, 4.004, 6.029], [9.104, 7.06, 10.638], [7.711, 8.822, 12.214], [1.834, 0.675, 12.635], [2.261, 7.881, 12.816], [0.467, 5.274, 8.427], [3.01, 2.793, 16.335], [1.01, 5.954, 14.253], [3.191, 10.258, 13.195], [6.55, 6.152, 5.912], [5.71, 10.181, 21.87], [8.176, 8.762, 20.527], [3.16, 10.305, 21.983], [2.182, 6.6, 18.176], [7.757, 4.391, 15.121], [0.482, 1.476, 20.073], [10.282, 2.902, 17.426], [10.683, 10.332, 22.026], [10.012, 1.758, 21.673], [5.578, 9.201, 15.991], [0.262, 8.391, 19.802], [3.933, 2.797, 14.963], [9.779, 5.096, 21.54], [1.298, 3.496, 18.5], [10.145, 8.039, 13.337], [6.402, 3.818, 12.65], [8.448, 3.606, 17.916], [0.399, 5.442, 19.96], [3.271, 6.962, 21.91], [8.2, 4.91, 20.356], [5.656, 2.318, 18.017], [0.775, 3.421, 21.819], [8.645, 6.788, 22.001], [6.931, 10.366, 20.3], [9.188, 2.192, 15.701], [9.663, 10.201, 15.285], [5.489, 5.666, 19.785], [1.262, 5.86, 16.248], [5.74, 1.706, 20.064], [2.769, 8.466, 17.453], [4.415, 8.644, 21.421], [2.105, 3.417, 20.294], [6.47, 8.464, 17.658], [2.928, 8.671, 20.007], [1.816, 10.368, 20.376], [6.803, 0.274, 18.218], [4.467, 1.458, 21.674], [8.314, 0.63, 16.5], [7.765, 6.954, 18.534], [9.837, 8.437, 21.578], [0.585, 6.848, 21.882], [5.729, 8.709, 19.652], [3.005, 5.209, 20.066], [9.918, 0.848, 17.676], [5.992, 2.148, 22.681], [4.105, 5.278, 18.226], [9.753, 6.172, 17.002], [8.862, 3.368, 22.382], [7.141, 6.736, 20.483], [7.818, 5.224, 16.904], [8.25, 1.278, 20.952], [4.283, 3.467, 18.896], [4.534, 5.345, 21.575], [4.912, 7.207, 15.34], [5.174, 5.46, 14.339], [0.323, 4.155, 15.927], [0.739, 8.32, 16.836], [3.691, 3.422, 21.744], [1.833, 10.117, 18.28], [5.816, 4.314, 17.052], [2.924, 4.418, 16.676], [5.763, 7.174, 21.857], [2.945, 1.553, 20.152], [1.898, 6.872, 20.312], [5.95, 3.547, 14.783], [2.752, 9.818, 15.903], [6.223, 4.701, 22.361], [4.633, 7.355, 17.6], [0.909, 10.534, 16.388], [6.464, 1.837, 16.124], [9.682, 7.845, 18.044], [7.052, 3.215, 21.442], [8.404, 9.065, 17.238], [4.598, 0.495, 15.079], [9.483, 10.109, 13.034], [0.944, 1.443, 13.738], [4.005, 1.692, 17.131], [6.718, 6.88, 16.232], [2.763, 1.712, 11.767], [9.877, 3.381, 13.986], [5.478, 5.884, 12.176], [1.611, 1.952, 16.323]]}, "run_times": ["melt and quench of 2 cells with the learned potential PET-MAD, 64 runs (154 atoms): 1,886 to 5,614 s each on 4 vCPUs (AMD EPYC, Intel Xeon).", "r²SCAN relaxation in VASP, 127 runs (154 atoms): 874 to 3,984 s each on 16 vCPUs (AMD EPYC, Intel Xeon).", "HSE06 single point in VASP, 4 runs (154 atoms): 1,485 to 1,872 s each on 16 vCPUs (AMD EPYC, Intel Xeon)."]}